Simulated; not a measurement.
{"formula": "Ce3NdY2N6", "space_group": "C2/m", "property": "band gap", "method": {"name": "HSE06, without phonons or spin–orbit coupling", "program": "our DFT code", "known_error": "In our tests HSE06 left no gap in two magnets that are measured to have one of about 1 eV or more."}, "notes": ["The calculation keeps the crystal's symmetry, so it could miss a gap that needs orbitals or charges to order, or atoms to pair.", "The remaining notes are on the crystal's structure and ground state.", "Nd is calculated as trivalent, with its 4f electrons held in the core, so their moment and levels are left out. Its PAW file is pslibrary's, regenerated with an added f projector that was set by agreement with VASP.", "r²SCAN leaves the 4f electron of trivalent Ce at the Fermi level, which can make an insulator a metal. A partly filled 4f shell has several states in r²SCAN, and a calculation can end in one that is up to 0.1 eV per atom above the lowest.", "r²SCAN can give a metal moments that are too large, or that the real one lacks, and can choose the wrong order."], "caution": "The crystal's structure or ground state is in some doubt; see the notes after the results.", "values": {"band_gap_eV": 0.0, "sizes_of_the_largest_moments_within_atomic_spheres_μB": {"Ce": 0.82}}, "structure": {"cell": {"a": 6.158, "b": 10.665, "c": 6.161, "beta": 109.44}, "sites": [["Ce", "2a", 0, 0, 0], ["Ce", "4g", 0, 0.333, 0], ["Nd", "2d", 0, 0.5, 0.5], ["Y", "4h", 0, 0.1665, 0.5], ["N", "4i", 0.2395, 0, 0.749], ["N", "8j", 0.2448, 0.1716, 0.2493]], "relaxed_in": "r²SCAN", "starting_structure": "a calculated one from the Alexandria database"}, "ground_state": {"method": "r²SCAN", "program": "our DFT code", "energy_above_hull_meV_per_atom": 16, "band_gap_eV": 0.0, "magnetic_order_without_the_4f_moments_of_Nd": "antiferromagnetic", "kind_of_order_is_decided_in_this_method": false}, "notes_on_the_results": {"notes": ["The remaining notes are on the crystal's structure and ground state.", "The magnetic order is undecided, since the lowest states are too close to rank with confidence."]}, "run_times": {"this_property": ["Our DFT code, HSE06 single point with band energies (24 atoms, 45 k-points, bands at 10 k-points, spin-polarised): 77 min on 16 vCPUs (Intel Xeon).", "Our DFT code, HSE06 single point with band energies (24 atoms, 45 k-points, bands at 10 k-points, spin-polarised): 34 min on 32 vCPUs (Intel Xeon).", "Our DFT code, PBEsol+U single point, 2 runs (24 atoms, 9 k-points, spin-polarised): 31 to 47 s each on 4 vCPUs (Intel Xeon).", "Our DFT code, PBEsol+U search for the lowest filling of the orbitals (24 atoms, 9 k-points, spin-polarised, light settings): 3.1 min on 4 vCPUs (Intel Xeon).", "Together these used 39 vCPU-hours."]}}